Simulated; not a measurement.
{"material": "amorphous Ta₀.₈Nd₀.₂O₂.₃ on GaN", "family": "amorphous insulators on GaN and silicon carbide", "design": {"channel": "GaN", "host": "Ta", "guest": "Nd", "share": 0.2, "nitrogen": 0}, "what": "one periodic stack of amorphous Ta₀.₈Nd₀.₂O₂.₃ and GaN(0001), with two interfaces", "formula": "Ga120Nd6Ta24H18N120O78", "method": "Quenched from the melt with the learned potential PET-MAD, and partly relaxed in r²SCAN (our DFT code) with the channel's inner planes held. The barriers use this stack's line-up, HSE06 edges for the channel, and dielectric-dependent PBE0 edges for the vibrating glass. The channel is two mirrored halves, whose backs are capped with hydrogen and face each other across a gap.", "check_against_measurements": {"summary": "Barriers for holes were compared with 18 photoemission values from three groups, mostly of simple oxides on GaN. A change of insulator within one group's values was 0.63 eV off, against 1.03 eV for predicting no change, but among the metal oxides alone it was hardly better than predicting no change. Barriers for electrons failed the same check (1.6 eV off, no better than no change), and oxynitrides, the interface's own dipole and the other properties are unchecked.", "properties": {"barrier for holes": {"bar": "missed, with an error in a change of 0.63 eV, where 0.5 was allowed and predicting no change gives 1.03", "least_change_taken_as_resolved": "0.65 eV"}}, "failed": {"barrier for electrons": "an error in a change of 1.63 eV, against a bar of 0.50 and 1.60 for predicting no change"}}, "known_limit": "Against 12 measured cases on GaN and SiC, ten of this method's conduction edges were within about 0.8 eV, as often high as low. MgO's was about 3 eV too low, and that of an oxide of Al and Ti 1.5 eV too high. So a change in the barrier for electrons between insulators was no better than predicting none. Where our DFT code holds a lanthanide's 4f shell in the core, it uses pslibrary's PAW files with an added f projector. That projector was set by agreement with VASP, so a repeat in VASP isn't wholly independent.", "caveats": ["The learned potential treated Nd as La. DFT has Nd with its 4f shell in the core, so the edges leave out any 4f levels.", "By our own rule, a cell is partly crystallised if its cations' strongest Bragg peak is over half a perfect crystal's. Glassy ones have 0.15 to 0.4 of it, and some lie between.", "The hybrid's gaps of these glasses can miss those of real films by about 2 eV either way. Silica's is 9.9 eV against a measured 8.9 (Afanas'ev and Stesmans, 2000), and MgO's barriers on GaN are 2.3 eV for holes and 0.1 for electrons, against a measured 1.2 and 2.8 (Supardan and colleagues, 2019)."], "against_photoemission": "This very pair wasn't compared. In the check's Ta₂O₅ on GaN, the insulator's conduction edge over the channel's valence edge is 0.78 eV above one group's measured value, and the barrier for holes is 0.44 eV above one group's measured value. This design may miss by another amount.", "quench_ps": 13.8, "partly_crystallised": false, "strongest_bragg_peak_of_the_cations": 0.256, "barriers_ev": {"electrons": 1.961, "holes": 0.522}, "r2scan_gap_at_one_k_point_ev": 2.037, "largest_force_left_ev_angstrom": 0.313, "structure_from_learned_potential": {"lattice_angstrom": [[9.567, 5.524, 0.0], [-9.567, 5.524, 0.0], [0.0, 0.0, 47.141]], "sites_fractional": [["Ga", 0.0003, 0.5037, 0.5953], ["Ga", 0.1708, 0.8375, 0.5964], ["Ga", 0.999, 0.0024, 0.5941], ["Ga", 0.1635, 0.3316, 0.5941], ["Ga", 0.3312, 0.6678, 0.5932], ["Ga", 0.3292, 0.1684, 0.5979], ["Ga", 0.5015, 0.5007, 0.5944], ["Ga", 0.6662, 0.833, 0.5937], ["Ga", 0.5008, 0.002, 0.5958], ["Ga", 0.6693, 0.3383, 0.5964], ["Ga", 0.8327, 0.6702, 0.592], ["Ga", 0.8345, 0.1693, 0.5944], ["N", 0.1653, 0.6698, 0.5815], ["N", 0.3361, 0.0058, 0.5827], ["N", 0.1669, 0.1681, 0.5811], ["N", 0.3325, 0.4987, 0.5812], ["N", 0.4989, 0.8348, 0.5813], ["N", 0.499, 0.3322, 0.5829], ["N", 0.6637, 0.6671, 0.5805], ["N", 0.8327, 0.0012, 0.5807], ["N", 0.6671, 0.1707, 0.5822], ["N", 0.8334, 0.5016, 0.5807], ["N", 0.0039, 0.8374, 0.5819], ["N", 0.0, 0.3366, 0.5819], ["Ga", 0.1659, 0.6672, 0.5401], ["Ga", 0.3339, 0.0013, 0.5409], ["Ga", 0.1676, 0.167, 0.54], ["Ga", 0.3333, 0.4995, 0.5399], ["Ga", 0.4999, 0.834, 0.5399], ["Ga", 0.4997, 0.3323, 0.5408], ["Ga", 0.6657, 0.6665, 0.5393], ["Ga", 0.8335, 0.0003, 0.5397], ["Ga", 0.6664, 0.1674, 0.5405], ["Ga", 0.833, 0.4992, 0.5398], ["Ga", 0.0016, 0.8344, 0.5401], ["Ga", 0.0, 0.3339, 0.5401], ["N", 0.0, 0.5, 0.5265], ["N", 0.1667, 0.8333, 0.5265], ["N", 0.0, 0.0, 0.5265], ["N", 0.1667, 0.3333, 0.5265], ["N", 0.3333, 0.6667, 0.5265], ["N", 0.3333, 0.1667, 0.5265], ["N", 0.5, 0.5, 0.5265], ["N", 0.6667, 0.8333, 0.5265], ["N", 0.5, 0.0, 0.5265], ["N", 0.6667, 0.3333, 0.5265], ["N", 0.8333, 0.6667, 0.5265], ["N", 0.8333, 0.1667, 0.5265], ["Ga", 0.0, 0.5, 0.485], ["Ga", 0.1667, 0.8333, 0.485], ["Ga", 0.0, 0.0, 0.485], ["Ga", 0.1667, 0.3333, 0.485], ["Ga", 0.3333, 0.6667, 0.485], ["Ga", 0.3333, 0.1667, 0.485], ["Ga", 0.5, 0.5, 0.485], ["Ga", 0.6667, 0.8333, 0.485], ["Ga", 0.5, 0.0, 0.485], ["Ga", 0.6667, 0.3333, 0.485], ["Ga", 0.8333, 0.6667, 0.485], ["Ga", 0.8333, 0.1667, 0.485], ["N", 0.1667, 0.6667, 0.4714], ["N", 0.3333, 1.0, 0.4714], ["N", 0.1667, 0.1667, 0.4714], ["N", 0.3333, 0.5, 0.4714], ["N", 0.5, 0.8333, 0.4714], ["N", 0.5, 0.3333, 0.4714], ["N", 0.6667, 0.6667, 0.4714], ["N", 0.8333, 1.0, 0.4714], ["N", 0.6667, 0.1667, 0.4714], ["N", 0.8333, 0.5, 0.4714], ["N", 0.0, 0.8333, 0.4714], ["N", 1.0, 0.3333, 0.4714], ["Ga", 0.1667, 0.6667, 0.4299], ["Ga", 0.3333, 1.0, 0.4299], ["Ga", 0.1667, 0.1667, 0.4299], ["Ga", 0.3333, 0.5, 0.4299], ["Ga", 0.5, 0.8333, 0.4299], ["Ga", 0.5, 0.3333, 0.4299], ["Ga", 0.6667, 0.6667, 0.4299], ["Ga", 0.8333, 1.0, 0.4299], ["Ga", 0.6667, 0.1667, 0.4299], ["Ga", 0.8333, 0.5, 0.4299], ["Ga", 0.0, 0.8333, 0.4299], ["Ga", 1.0, 0.3333, 0.4299], ["N", 0.0, 0.5, 0.4163], ["N", 0.1667, 0.8333, 0.4163], ["N", 0.0, 0.0, 0.4163], ["N", 0.1667, 0.3333, 0.4163], ["N", 0.3333, 0.6667, 0.4163], ["N", 0.3333, 0.1667, 0.4163], ["N", 0.5, 0.5, 0.4163], ["N", 0.6667, 0.8333, 0.4163], ["N", 0.5, 0.0, 0.4163], ["N", 0.6667, 0.3333, 0.4163], ["N", 0.8333, 0.6667, 0.4163], ["N", 0.8333, 0.1667, 0.4163], ["Ga", 0.0, 0.5, 0.3748], ["Ga", 0.1667, 0.8333, 0.3748], ["Ga", 0.0, 0.0, 0.3748], ["Ga", 0.1667, 0.3333, 0.3748], ["Ga", 0.3333, 0.6667, 0.3748], ["Ga", 0.3333, 0.1667, 0.3748], ["Ga", 0.5, 0.5, 0.3748], ["Ga", 0.6667, 0.8333, 0.3748], ["Ga", 0.5, 0.0, 0.3748], ["Ga", 0.6667, 0.3333, 0.3748], ["Ga", 0.8333, 0.6667, 0.3748], ["Ga", 0.8333, 0.1667, 0.3748], ["N", 0.1667, 0.6667, 0.3612], ["N", 0.3333, 1.0, 0.3612], ["N", 0.1667, 0.1667, 0.3612], ["N", 0.3333, 0.5, 0.3612], ["N", 0.5, 0.8333, 0.3612], ["N", 0.5, 0.3333, 0.3612], ["N", 0.6667, 0.6667, 0.3612], ["N", 0.8333, 1.0, 0.3612], ["N", 0.6667, 0.1667, 0.3612], ["N", 0.8333, 0.5, 0.3612], ["N", 0.0, 0.8333, 0.3612], ["N", 1.0, 0.3333, 0.3612], ["H", 0.3333, 1.0, 0.3396], ["H", 0.1667, 0.1667, 0.3396], ["H", 0.3333, 0.5, 0.3396], ["H", 0.5, 0.8333, 0.3396], ["H", 0.6667, 0.6667, 0.3396], ["H", 0.6667, 0.1667, 0.3396], ["H", 0.8333, 0.5, 0.3396], ["H", 0.0, 0.8333, 0.3396], ["H", 1.0, 0.3333, 0.3396], ["Ga", 0.9978, 0.4979, 0.0007], ["Ga", 0.1644, 0.8296, 0.007], ["Ga", 0.997, 0.0002, 0.0014], ["Ga", 0.1631, 0.3306, 0.0011], ["Ga", 0.334, 0.6664, 0.0013], ["Ga", 0.3305, 0.1638, 0.0009], ["Ga", 0.4967, 0.4959, 0.9984], ["Ga", 0.6629, 0.8303, 0.0014], ["Ga", 0.502, 0.9983, 0.001], ["Ga", 0.6661, 0.3297, 0.0007], ["Ga", 0.8256, 0.6562, 0.9995], ["Ga", 0.831, 0.164, 0.9988], ["N", 0.165, 0.6634, 0.0144], ["N", 0.3323, 0.9974, 0.0135], ["N", 0.1642, 0.1635, 0.0146], ["N", 0.3316, 0.4982, 0.0136], ["N", 0.4995, 0.8324, 0.015], ["N", 0.4992, 0.3307, 0.0132], ["N", 0.6624, 0.6624, 0.0128], ["N", 0.8291, 0.9979, 0.0143], ["N", 0.667, 0.1649, 0.0143], ["N", 0.8316, 0.4958, 0.0147], ["N", 0.9949, 0.8281, 0.0125], ["N", 0.9967, 0.3307, 0.0131], ["Ga", 0.1665, 0.6645, 0.0562], ["Ga", 0.3352, 0.0015, 0.0559], ["Ga", 0.1664, 0.1666, 0.0555], ["Ga", 0.3338, 0.4996, 0.055], ["Ga", 0.5005, 0.8336, 0.0557], ["Ga", 0.5007, 0.3339, 0.0548], ["Ga", 0.6656, 0.6656, 0.0547], ["Ga", 0.8322, 0.0004, 0.0553], ["Ga", 0.6677, 0.167, 0.0552], ["Ga", 0.833, 0.4992, 0.0554], ["Ga", 0.9974, 0.8325, 0.0555], ["Ga", 0.999, 0.3323, 0.0549], ["N", 0.0, 0.5, 0.0687], ["N", 0.1667, 0.8333, 0.0687], ["N", 0.0, 0.0, 0.0687], ["N", 0.1667, 0.3333, 0.0687], ["N", 0.3333, 0.6667, 0.0687], ["N", 0.3333, 0.1667, 0.0687], ["N", 0.5, 0.5, 0.0687], ["N", 0.6667, 0.8333, 0.0687], ["N", 0.5, 0.0, 0.0687], ["N", 0.6667, 0.3333, 0.0687], ["N", 0.8333, 0.6667, 0.0687], ["N", 0.8333, 0.1667, 0.0687], ["Ga", 0.0, 0.5, 0.1102], ["Ga", 0.1667, 0.8333, 0.1102], ["Ga", 0.0, 0.0, 0.1102], ["Ga", 0.1667, 0.3333, 0.1102], ["Ga", 0.3333, 0.6667, 0.1102], ["Ga", 0.3333, 0.1667, 0.1102], ["Ga", 0.5, 0.5, 0.1102], ["Ga", 0.6667, 0.8333, 0.1102], ["Ga", 0.5, 0.0, 0.1102], ["Ga", 0.6667, 0.3333, 0.1102], ["Ga", 0.8333, 0.6667, 0.1102], ["Ga", 0.8333, 0.1667, 0.1102], ["N", 0.1667, 0.6667, 0.1238], ["N", 0.3333, 1.0, 0.1238], ["N", 0.1667, 0.1667, 0.1238], ["N", 0.3333, 0.5, 0.1238], ["N", 0.5, 0.8333, 0.1238], ["N", 0.5, 0.3333, 0.1238], ["N", 0.6667, 0.6667, 0.1238], ["N", 0.8333, 1.0, 0.1238], ["N", 0.6667, 0.1667, 0.1238], ["N", 0.8333, 0.5, 0.1238], ["N", 0.0, 0.8333, 0.1238], ["N", 1.0, 0.3333, 0.1238], ["Ga", 0.1667, 0.6667, 0.1653], ["Ga", 0.3333, 1.0, 0.1653], ["Ga", 0.1667, 0.1667, 0.1653], ["Ga", 0.3333, 0.5, 0.1653], ["Ga", 0.5, 0.8333, 0.1653], ["Ga", 0.5, 0.3333, 0.1653], ["Ga", 0.6667, 0.6667, 0.1653], ["Ga", 0.8333, 1.0, 0.1653], ["Ga", 0.6667, 0.1667, 0.1653], ["Ga", 0.8333, 0.5, 0.1653], ["Ga", 0.0, 0.8333, 0.1653], ["Ga", 1.0, 0.3333, 0.1653], ["N", 0.0, 0.5, 0.1789], ["N", 0.1667, 0.8333, 0.1789], ["N", 0.0, 0.0, 0.1789], ["N", 0.1667, 0.3333, 0.1789], ["N", 0.3333, 0.6667, 0.1789], ["N", 0.3333, 0.1667, 0.1789], ["N", 0.5, 0.5, 0.1789], ["N", 0.6667, 0.8333, 0.1789], ["N", 0.5, 0.0, 0.1789], ["N", 0.6667, 0.3333, 0.1789], ["N", 0.8333, 0.6667, 0.1789], ["N", 0.8333, 0.1667, 0.1789], ["Ga", 0.0, 0.5, 0.2204], ["Ga", 0.1667, 0.8333, 0.2204], ["Ga", 0.0, 0.0, 0.2204], ["Ga", 0.1667, 0.3333, 0.2204], ["Ga", 0.3333, 0.6667, 0.2204], ["Ga", 0.3333, 0.1667, 0.2204], ["Ga", 0.5, 0.5, 0.2204], ["Ga", 0.6667, 0.8333, 0.2204], ["Ga", 0.5, 0.0, 0.2204], ["Ga", 0.6667, 0.3333, 0.2204], ["Ga", 0.8333, 0.6667, 0.2204], ["Ga", 0.8333, 0.1667, 0.2204], ["N", 0.1667, 0.6667, 0.234], ["N", 0.3333, 1.0, 0.234], ["N", 0.1667, 0.1667, 0.234], ["N", 0.3333, 0.5, 0.234], ["N", 0.5, 0.8333, 0.234], ["N", 0.5, 0.3333, 0.234], ["N", 0.6667, 0.6667, 0.234], ["N", 0.8333, 1.0, 0.234], ["N", 0.6667, 0.1667, 0.234], ["N", 0.8333, 0.5, 0.234], ["N", 0.0, 0.8333, 0.234], ["N", 1.0, 0.3333, 0.234], ["H", 0.3333, 1.0, 0.2556], ["H", 0.1667, 0.1667, 0.2556], ["H", 0.3333, 0.5, 0.2556], ["H", 0.5, 0.8333, 0.2556], ["H", 0.6667, 0.6667, 0.2556], ["H", 0.6667, 0.1667, 0.2556], ["H", 0.8333, 0.5, 0.2556], ["H", 0.0, 0.8333, 0.2556], ["H", 1.0, 0.3333, 0.2556], ["O", 0.1638, 0.3183, 0.9622], ["O", 0.359, 0.1565, 0.8686], ["O", 0.8186, 0.1461, 0.959], ["Nd", 0.163, 0.2419, 0.7792], ["Ta", 0.2497, 0.9188, 0.672], ["Ta", 0.3321, 0.4993, 0.6503], ["O", 0.9806, 0.5096, 0.6342], ["O", 0.9961, 0.5548, 0.7217], ["Ta", 0.5688, 0.4099, 0.7567], ["Ta", 0.8625, 0.982, 0.7144], ["Ta", 0.8527, 0.5487, 0.6519], ["O", 0.0331, 0.7846, 0.7386], ["O", 0.0718, 0.4668, 0.8479], ["O", 0.747, 0.4835, 0.6873], ["O", 0.4782, 0.3898, 0.7192], ["O", 0.4619, 0.6794, 0.9125], ["O", 0.8105, 0.877, 0.8513], ["O", 0.309, 0.1772, 0.6372], ["O", 0.2126, 0.0403, 0.7784], ["Ta", 0.1326, 0.1512, 0.6601], ["Ta", 0.8677, 0.0504, 0.8396], ["O", 0.9335, 0.7164, 0.822], ["O", 0.7458, 0.5542, 0.7431], ["Nd", 0.9633, 0.8579, 0.7791], ["Nd", 0.2816, 0.622, 0.8774], ["Ta", 0.6834, 0.9985, 0.6505], ["O", 0.2909, 0.3371, 0.6802], ["O", 0.6849, 0.3151, 0.9614], ["O", 0.5204, 0.6297, 0.7362], ["O", 0.9061, 0.6161, 0.9098], ["O", 0.5216, 0.0124, 0.9625], ["O", 0.1623, 0.8902, 0.8846], ["Ta", 0.6491, 0.1572, 0.9348], ["Ta", 0.307, 0.3087, 0.9441], ["Ta", 0.4728, 0.8148, 0.935], ["O", 0.9769, 0.703, 0.677], ["O", 0.1948, 0.3299, 0.734], ["O", 0.9219, 0.4708, 0.8056], ["Ta", 0.8911, 0.6486, 0.7141], ["Nd", 0.4828, 0.5279, 0.822], ["O", 0.0695, 0.4655, 0.9023], ["O", 0.7935, 0.6002, 0.9624], ["O", 0.311, 0.1606, 0.962], ["O", 0.4329, 0.996, 0.8029], ["O", 0.423, 0.4214, 0.7732], ["O", 0.4369, 0.9413, 0.8592], ["O", 0.2602, 0.7162, 0.8297], ["O", 0.4718, 0.7758, 0.7881], ["O", 0.9579, 0.0658, 0.8052], ["Ta", 0.7971, 0.5277, 0.8242], ["O", 0.9999, 0.5212, 0.962], ["O", 0.816, 0.665, 0.6306], ["O", 0.3016, 0.2737, 0.8232], ["O", 0.3539, 0.85, 0.9126], ["O", 0.5176, 0.2169, 0.7568], ["O", 0.1568, 0.0166, 0.6821], ["Ta", 0.5965, 0.7771, 0.761], ["O", 0.1952, 0.4546, 0.7973], ["O", 0.6521, 0.4475, 0.7956], ["O", 0.9786, 0.0372, 0.7459], ["O", 0.9624, 0.9937, 0.9635], ["O", 0.9943, 0.1208, 0.6878], ["O", 0.4245, 0.066, 0.6798], ["O", 0.2716, 0.2754, 0.9061], ["Ta", 0.8522, 0.4982, 0.9397], ["O", 0.3512, 0.7077, 0.964], ["O", 0.8276, 0.1546, 0.6337], ["O", 0.206, 0.8566, 0.6348], ["Ta", 0.3529, 0.9984, 0.8857], ["O", 0.1426, 0.6754, 0.7754], ["O", 0.8626, 0.1885, 0.8665], ["O", 0.7079, 0.9428, 0.7421], ["O", 0.4917, 0.7261, 0.845], ["O", 0.3255, 0.4446, 0.8628], ["Ta", 0.2526, 0.2482, 0.8616], ["O", 0.7101, 0.7437, 0.7837], ["O", 0.2714, 0.594, 0.7338], ["O", 0.5278, 0.999, 0.6349], ["O", 0.7167, 0.9935, 0.689], ["O", 0.7919, 0.3224, 0.914], ["O", 0.2345, 0.7821, 0.6971], ["O", 0.167, 0.3304, 0.6348], ["Ta", 0.1791, 0.6927, 0.7348], ["O", 0.8609, 0.9102, 0.9096], ["O", 0.4652, 0.4625, 0.9598], ["O", 0.3145, 0.6361, 0.6316], ["Nd", 0.9202, 0.7818, 0.8768], ["O", 0.6569, 0.8335, 0.9609], ["O", 0.8347, 0.8048, 0.7099], ["Ta", 0.3743, 0.0375, 0.7702], ["Ta", 0.3498, 0.4697, 0.7178], ["O", 0.3347, 0.8944, 0.7461], ["O", 0.3785, 0.5909, 0.6852], ["Ta", 0.1218, 0.5633, 0.8079], ["O", 0.6587, 0.9958, 0.9195], ["O", 0.4852, 0.4965, 0.6348], ["O", 0.0609, 0.1268, 0.8594], ["O", 0.6779, 0.9986, 0.8257], ["O", 0.6835, 0.3711, 0.6356], ["O", 0.8247, 0.4512, 0.859], ["O", 0.6755, 0.8459, 0.633], ["Nd", 0.504, 0.2984, 0.6712], ["Ta", 0.4839, 0.8677, 0.8254], ["O", 0.4965, 0.1291, 0.9135], ["Ta", 0.8163, 0.9743, 0.9406], ["Ta", 0.9309, 0.3771, 0.8757], ["O", 0.0147, 0.0337, 0.6326], ["O", 0.6759, 0.566, 0.8465]]}, "structure_after_r2scan": {"lattice_angstrom": [[9.567, 5.524, 0.0], [-9.567, 5.524, 0.0], [0.0, 0.0, 47.141]], "sites_fractional": [["Ga", 0.0017, 0.5021, 0.5949], ["Ga", 0.1719, 0.836, 0.5964], ["Ga", 0.0029, 0.0017, 0.5944], ["Ga", 0.1665, 0.3301, 0.5945], ["Ga", 0.3312, 0.664, 0.595], ["Ga", 0.3342, 0.1661, 0.5968], ["Ga", 0.5018, 0.5, 0.5948], ["Ga", 0.6679, 0.8334, 0.5946], ["Ga", 0.497, 0.9967, 0.5966], ["Ga", 0.6699, 0.3382, 0.597], ["Ga", 0.8345, 0.6694, 0.5918], ["Ga", 0.8335, 0.1668, 0.595], ["N", 0.1677, 0.6677, 0.5816], ["N", 0.3372, 0.0027, 0.5818], ["N", 0.1706, 0.1677, 0.5808], ["N", 0.3338, 0.4978, 0.5811], ["N", 0.499, 0.8322, 0.5821], ["N", 0.5018, 0.3334, 0.5825], ["N", 0.6648, 0.6674, 0.5809], ["N", 0.8347, 0.0006, 0.5813], ["N", 0.6647, 0.167, 0.583], ["N", 0.8343, 0.5, 0.5806], ["N", 0.0053, 0.8359, 0.5815], ["N", 0.0003, 0.3332, 0.5822], ["Ga", 0.1668, 0.6672, 0.5404], ["Ga", 0.3342, 0.0008, 0.5407], ["Ga", 0.168, 0.1671, 0.5401], ["Ga", 0.3335, 0.4997, 0.5401], ["Ga", 0.4994, 0.8334, 0.5405], ["Ga", 0.5002, 0.3328, 0.5409], ["Ga", 0.6657, 0.6666, 0.5397], ["Ga", 0.8338, 0.0002, 0.5401], ["Ga", 0.6656, 0.1668, 0.541], ["Ga", 0.8331, 0.499, 0.5399], ["Ga", 0.002, 0.8344, 0.5402], ["Ga", 0.0002, 0.3334, 0.5404], ["N", 0.0, 0.5, 0.5265], ["N", 0.1667, 0.8333, 0.5265], ["N", 0.0, 0.0, 0.5265], ["N", 0.1667, 0.3333, 0.5265], ["N", 0.3333, 0.6667, 0.5265], ["N", 0.3333, 0.1667, 0.5265], ["N", 0.5, 0.5, 0.5265], ["N", 0.6667, 0.8333, 0.5265], ["N", 0.5, 0.0, 0.5265], ["N", 0.6667, 0.3333, 0.5265], ["N", 0.8333, 0.6667, 0.5265], ["N", 0.8333, 0.1667, 0.5265], ["Ga", 0.0, 0.5, 0.485], ["Ga", 0.1667, 0.8333, 0.485], ["Ga", 0.0, 0.0, 0.485], ["Ga", 0.1667, 0.3333, 0.485], ["Ga", 0.3333, 0.6667, 0.485], ["Ga", 0.3333, 0.1667, 0.485], ["Ga", 0.5, 0.5, 0.485], ["Ga", 0.6667, 0.8333, 0.485], ["Ga", 0.5, 0.0, 0.485], ["Ga", 0.6667, 0.3333, 0.485], ["Ga", 0.8333, 0.6667, 0.485], ["Ga", 0.8333, 0.1667, 0.485], ["N", 0.1667, 0.6667, 0.4714], ["N", 0.3333, 1.0, 0.4714], ["N", 0.1667, 0.1667, 0.4714], ["N", 0.3333, 0.5, 0.4714], ["N", 0.5, 0.8333, 0.4714], ["N", 0.5, 0.3333, 0.4714], ["N", 0.6667, 0.6667, 0.4714], ["N", 0.8333, 1.0, 0.4714], ["N", 0.6667, 0.1667, 0.4714], ["N", 0.8333, 0.5, 0.4714], ["N", 0.0, 0.8333, 0.4714], ["N", 1.0, 0.3333, 0.4714], ["Ga", 0.1667, 0.6667, 0.4299], ["Ga", 0.3333, 1.0, 0.4299], ["Ga", 0.1667, 0.1667, 0.4299], ["Ga", 0.3333, 0.5, 0.4299], ["Ga", 0.5, 0.8333, 0.4299], ["Ga", 0.5, 0.3333, 0.4299], ["Ga", 0.6667, 0.6667, 0.4299], ["Ga", 0.8333, 1.0, 0.4299], ["Ga", 0.6667, 0.1667, 0.4299], ["Ga", 0.8333, 0.5, 0.4299], ["Ga", 0.0, 0.8333, 0.4299], ["Ga", 1.0, 0.3333, 0.4299], ["N", 0.0, 0.5, 0.4163], ["N", 0.1667, 0.8333, 0.4163], ["N", 0.0, 0.0, 0.4163], ["N", 0.1667, 0.3333, 0.4163], ["N", 0.3333, 0.6667, 0.4163], ["N", 0.3333, 0.1667, 0.4163], ["N", 0.5, 0.5, 0.4163], ["N", 0.6667, 0.8333, 0.4163], ["N", 0.5, 0.0, 0.4163], ["N", 0.6667, 0.3333, 0.4163], ["N", 0.8333, 0.6667, 0.4163], ["N", 0.8333, 0.1667, 0.4163], ["Ga", 0.0, 0.5, 0.3748], ["Ga", 0.1667, 0.8333, 0.3748], ["Ga", 0.0, 0.0, 0.3748], ["Ga", 0.1667, 0.3333, 0.3748], ["Ga", 0.3333, 0.6667, 0.3748], ["Ga", 0.3333, 0.1667, 0.3748], ["Ga", 0.5, 0.5, 0.3748], ["Ga", 0.6667, 0.8333, 0.3748], ["Ga", 0.5, 0.0, 0.3748], ["Ga", 0.6667, 0.3333, 0.3748], ["Ga", 0.8333, 0.6667, 0.3748], ["Ga", 0.8333, 0.1667, 0.3748], ["N", 0.1667, 0.6667, 0.3612], ["N", 0.3333, 1.0, 0.3612], ["N", 0.1667, 0.1667, 0.3612], ["N", 0.3333, 0.5, 0.3612], ["N", 0.5, 0.8333, 0.3612], ["N", 0.5, 0.3333, 0.3612], ["N", 0.6667, 0.6667, 0.3612], ["N", 0.8333, 1.0, 0.3612], ["N", 0.6667, 0.1667, 0.3612], ["N", 0.8333, 0.5, 0.3612], ["N", 0.0, 0.8333, 0.3612], ["N", 1.0, 0.3333, 0.3612], ["H", 0.3333, 1.0, 0.3396], ["H", 0.1667, 0.1667, 0.3396], ["H", 0.3333, 0.5, 0.3396], ["H", 0.5, 0.8333, 0.3396], ["H", 0.6667, 0.6667, 0.3396], ["H", 0.6667, 0.1667, 0.3396], ["H", 0.8333, 0.5, 0.3396], ["H", 0.0, 0.8333, 0.3396], ["H", 1.0, 0.3333, 0.3396], ["Ga", 0.9991, 0.5001, 0.0003], ["Ga", 0.1655, 0.8314, 0.0061], ["Ga", 0.9971, 0.002, 0.0005], ["Ga", 0.1647, 0.3334, 0.9998], ["Ga", 0.3347, 0.6699, 0.0004], ["Ga", 0.3312, 0.1667, 0.9994], ["Ga", 0.4986, 0.4991, 0.9985], ["Ga", 0.6635, 0.8325, 0.0008], ["Ga", 0.503, 0.0009, 1.0], ["Ga", 0.6672, 0.3319, 1.0], ["Ga", 0.827, 0.6587, 0.9992], ["Ga", 0.8317, 0.1657, 0.9981], ["N", 0.1657, 0.6654, 0.0145], ["N", 0.3332, 0.0003, 0.0129], ["N", 0.1651, 0.1658, 0.0138], ["N", 0.3327, 0.5014, 0.0132], ["N", 0.5007, 0.8353, 0.0147], ["N", 0.5001, 0.3325, 0.0129], ["N", 0.6643, 0.6653, 0.0129], ["N", 0.8297, 0.9999, 0.0141], ["N", 0.668, 0.1671, 0.0139], ["N", 0.8324, 0.4976, 0.0145], ["N", 0.9963, 0.8307, 0.0124], ["N", 0.998, 0.3323, 0.0127], ["Ga", 0.1666, 0.6648, 0.0559], ["Ga", 0.3353, 0.002, 0.0554], ["Ga", 0.1666, 0.167, 0.055], ["Ga", 0.3335, 0.5, 0.0546], ["Ga", 0.5006, 0.8339, 0.0554], ["Ga", 0.5007, 0.3338, 0.0545], ["Ga", 0.6658, 0.6662, 0.0546], ["Ga", 0.8322, 0.0006, 0.055], ["Ga", 0.6678, 0.1672, 0.0548], ["Ga", 0.8329, 0.4992, 0.0552], ["Ga", 0.9976, 0.8328, 0.0552], ["Ga", 0.9992, 0.3324, 0.0545], ["N", 0.0, 0.5, 0.0687], ["N", 0.1667, 0.8333, 0.0687], ["N", 0.0, 0.0, 0.0687], ["N", 0.1667, 0.3333, 0.0687], ["N", 0.3333, 0.6667, 0.0687], ["N", 0.3333, 0.1667, 0.0687], ["N", 0.5, 0.5, 0.0687], ["N", 0.6667, 0.8333, 0.0687], ["N", 0.5, 0.0, 0.0687], ["N", 0.6667, 0.3333, 0.0687], ["N", 0.8333, 0.6667, 0.0687], ["N", 0.8333, 0.1667, 0.0687], ["Ga", 0.0, 0.5, 0.1102], ["Ga", 0.1667, 0.8333, 0.1102], ["Ga", 0.0, 0.0, 0.1102], ["Ga", 0.1667, 0.3333, 0.1102], ["Ga", 0.3333, 0.6667, 0.1102], ["Ga", 0.3333, 0.1667, 0.1102], ["Ga", 0.5, 0.5, 0.1102], ["Ga", 0.6667, 0.8333, 0.1102], ["Ga", 0.5, 0.0, 0.1102], ["Ga", 0.6667, 0.3333, 0.1102], ["Ga", 0.8333, 0.6667, 0.1102], ["Ga", 0.8333, 0.1667, 0.1102], ["N", 0.1667, 0.6667, 0.1238], ["N", 0.3333, 1.0, 0.1238], ["N", 0.1667, 0.1667, 0.1238], ["N", 0.3333, 0.5, 0.1238], ["N", 0.5, 0.8333, 0.1238], ["N", 0.5, 0.3333, 0.1238], ["N", 0.6667, 0.6667, 0.1238], ["N", 0.8333, 1.0, 0.1238], ["N", 0.6667, 0.1667, 0.1238], ["N", 0.8333, 0.5, 0.1238], ["N", 0.0, 0.8333, 0.1238], ["N", 1.0, 0.3333, 0.1238], ["Ga", 0.1667, 0.6667, 0.1653], ["Ga", 0.3333, 1.0, 0.1653], ["Ga", 0.1667, 0.1667, 0.1653], ["Ga", 0.3333, 0.5, 0.1653], ["Ga", 0.5, 0.8333, 0.1653], ["Ga", 0.5, 0.3333, 0.1653], ["Ga", 0.6667, 0.6667, 0.1653], ["Ga", 0.8333, 1.0, 0.1653], ["Ga", 0.6667, 0.1667, 0.1653], ["Ga", 0.8333, 0.5, 0.1653], ["Ga", 0.0, 0.8333, 0.1653], ["Ga", 1.0, 0.3333, 0.1653], ["N", 0.0, 0.5, 0.1789], ["N", 0.1667, 0.8333, 0.1789], ["N", 0.0, 0.0, 0.1789], ["N", 0.1667, 0.3333, 0.1789], ["N", 0.3333, 0.6667, 0.1789], ["N", 0.3333, 0.1667, 0.1789], ["N", 0.5, 0.5, 0.1789], ["N", 0.6667, 0.8333, 0.1789], ["N", 0.5, 0.0, 0.1789], ["N", 0.6667, 0.3333, 0.1789], ["N", 0.8333, 0.6667, 0.1789], ["N", 0.8333, 0.1667, 0.1789], ["Ga", 0.0, 0.5, 0.2204], ["Ga", 0.1667, 0.8333, 0.2204], ["Ga", 0.0, 0.0, 0.2204], ["Ga", 0.1667, 0.3333, 0.2204], ["Ga", 0.3333, 0.6667, 0.2204], ["Ga", 0.3333, 0.1667, 0.2204], ["Ga", 0.5, 0.5, 0.2204], ["Ga", 0.6667, 0.8333, 0.2204], ["Ga", 0.5, 0.0, 0.2204], ["Ga", 0.6667, 0.3333, 0.2204], ["Ga", 0.8333, 0.6667, 0.2204], ["Ga", 0.8333, 0.1667, 0.2204], ["N", 0.1667, 0.6667, 0.234], ["N", 0.3333, 1.0, 0.234], ["N", 0.1667, 0.1667, 0.234], ["N", 0.3333, 0.5, 0.234], ["N", 0.5, 0.8333, 0.234], ["N", 0.5, 0.3333, 0.234], ["N", 0.6667, 0.6667, 0.234], ["N", 0.8333, 1.0, 0.234], ["N", 0.6667, 0.1667, 0.234], ["N", 0.8333, 0.5, 0.234], ["N", 0.0, 0.8333, 0.234], ["N", 1.0, 0.3333, 0.234], ["H", 0.3333, 1.0, 0.2556], ["H", 0.1667, 0.1667, 0.2556], ["H", 0.3333, 0.5, 0.2556], ["H", 0.5, 0.8333, 0.2556], ["H", 0.6667, 0.6667, 0.2556], ["H", 0.6667, 0.1667, 0.2556], ["H", 0.8333, 0.5, 0.2556], ["H", 0.0, 0.8333, 0.2556], ["H", 1.0, 0.3333, 0.2556], ["O", 0.1706, 0.3274, 0.9609], ["O", 0.369, 0.1735, 0.8666], ["O", 0.819, 0.1489, 0.9585], ["Nd", 0.1883, 0.2674, 0.7785], ["Ta", 0.3176, 0.9515, 0.6664], ["Ta", 0.3352, 0.4853, 0.6529], ["O", 0.9857, 0.5089, 0.6336], ["O", 0.0348, 0.5899, 0.7199], ["Ta", 0.5967, 0.4503, 0.7555], ["Ta", 0.8969, 0.0032, 0.7154], ["Ta", 0.8616, 0.5526, 0.6513], ["O", 0.0676, 0.817, 0.7347], ["O", 0.0844, 0.5097, 0.8467], ["O", 0.7644, 0.4954, 0.688], ["O", 0.5093, 0.4365, 0.7196], ["O", 0.4595, 0.6853, 0.9129], ["O", 0.8636, 0.9279, 0.8508], ["O", 0.3316, 0.1607, 0.6359], ["O", 0.2479, 0.0787, 0.7813], ["Ta", 0.1586, 0.1411, 0.6597], ["Ta", 0.8996, 0.0928, 0.8375], ["O", 0.9632, 0.7433, 0.8228], ["O", 0.7793, 0.5742, 0.7433], ["Nd", 0.0192, 0.8794, 0.778], ["Nd", 0.2968, 0.6481, 0.875], ["Ta", 0.6738, 0.9965, 0.6531], ["O", 0.3081, 0.3169, 0.676], ["O", 0.6891, 0.3226, 0.9608], ["O", 0.5785, 0.7012, 0.7361], ["O", 0.9151, 0.6204, 0.9092], ["O", 0.5236, 0.0199, 0.9616], ["O", 0.1631, 0.9032, 0.8817], ["Ta", 0.6538, 0.1653, 0.9338], ["Ta", 0.319, 0.3251, 0.943], ["Ta", 0.4693, 0.8228, 0.9343], ["O", 0.9875, 0.7103, 0.6749], ["O", 0.2253, 0.3675, 0.7348], ["O", 0.9322, 0.5006, 0.8029], ["Ta", 0.915, 0.6696, 0.7119], ["Nd", 0.5102, 0.5734, 0.8212], ["O", 0.0903, 0.4901, 0.901], ["O", 0.8011, 0.6094, 0.9619], ["O", 0.319, 0.1731, 0.9605], ["O", 0.4699, 0.0186, 0.8006], ["O", 0.451, 0.4845, 0.7695], ["O", 0.4425, 0.9632, 0.8577], ["O", 0.2932, 0.7362, 0.8266], ["O", 0.5211, 0.791, 0.7922], ["O", 0.9853, 0.1088, 0.8029], ["Ta", 0.8148, 0.5584, 0.8232], ["O", 0.0056, 0.5256, 0.9618], ["O", 0.8227, 0.6678, 0.6302], ["O", 0.3427, 0.322, 0.821], ["O", 0.3549, 0.8583, 0.9104], ["O", 0.545, 0.2585, 0.7574], ["O", 0.1961, 0.0144, 0.68], ["Ta", 0.6586, 0.8317, 0.7638], ["O", 0.1904, 0.4722, 0.794], ["O", 0.6609, 0.4859, 0.7966], ["O", 0.0223, 0.0543, 0.7456], ["O", 0.9601, 0.9932, 0.9628], ["O", 0.0231, 0.1241, 0.6874], ["O", 0.4825, 0.1069, 0.6808], ["O", 0.301, 0.3069, 0.9044], ["Ta", 0.859, 0.5054, 0.9395], ["O", 0.3472, 0.7199, 0.9638], ["O", 0.8089, 0.1485, 0.6342], ["O", 0.2142, 0.8536, 0.6338], ["Ta", 0.3533, 0.0129, 0.8842], ["O", 0.1587, 0.7188, 0.775], ["O", 0.886, 0.2274, 0.8643], ["O", 0.76, 0.999, 0.7445], ["O", 0.5224, 0.7631, 0.8491], ["O", 0.3564, 0.4857, 0.8612], ["Ta", 0.2864, 0.2903, 0.8593], ["O", 0.7795, 0.7899, 0.7816], ["O", 0.3118, 0.6501, 0.7387], ["O", 0.498, 0.9759, 0.6376], ["O", 0.7375, 0.9947, 0.6891], ["O", 0.8004, 0.3318, 0.9136], ["O", 0.2781, 0.8157, 0.6943], ["O", 0.1764, 0.3226, 0.6342], ["Ta", 0.2076, 0.7417, 0.7332], ["O", 0.8519, 0.9014, 0.9096], ["O", 0.4745, 0.4755, 0.9599], ["O", 0.3186, 0.6219, 0.6329], ["Nd", 0.9143, 0.783, 0.8754], ["O", 0.6538, 0.8354, 0.9607], ["O", 0.8598, 0.8221, 0.7103], ["Ta", 0.4084, 0.0773, 0.7709], ["Ta", 0.3853, 0.5297, 0.7279], ["O", 0.3562, 0.9425, 0.7441], ["O", 0.3849, 0.574, 0.6888], ["Ta", 0.1349, 0.5924, 0.8059], ["O", 0.6592, 0.0004, 0.9188], ["O", 0.4896, 0.4942, 0.635], ["O", 0.0971, 0.1912, 0.856], ["O", 0.7057, 0.0285, 0.8255], ["O", 0.6887, 0.3768, 0.6358], ["O", 0.8328, 0.4771, 0.8579], ["O", 0.6715, 0.8519, 0.6338], ["Nd", 0.5252, 0.3237, 0.6733], ["Ta", 0.5115, 0.8935, 0.8264], ["O", 0.5023, 0.1392, 0.9127], ["Ta", 0.8128, 0.9731, 0.94], ["Ta", 0.9472, 0.4105, 0.8753], ["O", 0.0295, 0.0291, 0.6322], ["O", 0.707, 0.6171, 0.8464]]}, "definitions": "The barrier for holes is the channel's valence edge less the insulator's, and that for electrons is the insulator's conduction edge less the channel's. By our own rule, the glass's valence edge passes over one filled level for every 20 anions, which in oxides usually puts it 0.2 to 0.7 eV under the highest, and with nitrogen can put it further. Its conduction edge passes over up to as many empty levels that are spread over fewer than ten atoms.", "run_times": ["r²SCAN and HSE06 on the channel's crystal in our DFT code (4 atoms): 11 s on 16 vCPUs (Intel Xeon).", "melt, quench and vibrations of the glass with PET-MAD, 6 runs (99 atoms): 1,035 to 1,217 s each on 4 vCPUs (Intel Xeon).", "r²SCAN relaxation of the glass in our DFT code, 6 runs (99 atoms): 221 to 870 s each on 16 vCPUs (AMD EPYC, Intel Xeon).", "levels of the glass in our DFT code, once with HSE06 and twice with dielectric-dependent PBE0, 6 runs (99 atoms): 238 to 509 s each on 16 vCPUs (AMD EPYC, Intel Xeon).", "melt and quench of the insulator on the channel with PET-MAD, 10 runs (276 atoms): 773 to 1,729 s each on 16 vCPUs (AMD EPYC, Intel Xeon).", "r²SCAN relaxation of the stack in our DFT code, 10 runs (366 atoms): 447 to 1,585 s each on 16 vCPUs (AMD EPYC, Intel Xeon)."]}